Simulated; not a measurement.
{"formula": "RbNpN2", "space_group": "C2/m", "property": "magnetic ground state among collinear orders", "method": {"name": "r²SCAN", "program": "dft", "known_error": "On compounds of Ce, Yb and the actinides in our tests, it told rightly whether a magnet has a net moment or is an antiferromagnet in 29 of 41, and gave moments to 30 of 43 that have no magnetic order."}, "notes": ["The moments are spins alone, and a site's is that within a sphere whose radius is about 0.4 of its atom's shortest bond.", "The values with spin–orbit coupling rest on a further run, with no atom moved and the spins started along c. All the others leave it out. A small change in an actinide's spin doesn't show that the coupling matters little.", "A partly filled 5f shell has several states in r²SCAN, and a calculation can end in one that is up to 0.1 eV per atom above the lowest, with another gap and another ranking of the magnetic orders. An order of the 5f electrons can distort a crystal far more here than it really does: in our tests it strained a cubic one by 3.5%.", "The moments on neptunium are the spins alone, without the orbital moment, which opposes the spin and is usually as large or larger. The real moments on neptunium, and their order, may be quite different, or they may vanish.", "r²SCAN puts the filled 5f levels of neptunium too high and the empty ones too low, so the real gap may be much wider than r²SCAN's.", "With spin–orbit coupling a gap in r²SCAN is usually too narrow, so it needn't be nearer the real one than the gap without."], "caution": "Some of these results are doubtful; see the notes after them.", "structure": {"cell": {"a": 5.905, "b": 3.784, "c": 6.833, "beta": 102.7}, "sites": [["Rb", "2a", 0, 0, 0], ["Np", "2d", 0, 0.5, 0.5], ["N", "4i", 0.2599, 0, 0.6607]], "relaxed_in": "r²SCAN", "starting_structure": "a calculated one from the Alexandria database"}, "values": {"magnetic_order": "ferromagnetic", "kind_of_order_is_decided_in_this_method": false, "net_moment_μB_per_formula_unit": 2.0, "magnetisation_T": 0.31, "site_moments_μB": {"Np": 1.7, "N": -0.11}, "with_spin_orbit": {"sizes_of_spin_moments_μB": {"Np": 1.58}, "net_spin_moment_μB_per_formula_unit": 1.89}, "without_it_on_the_same_k_points": {"sizes_of_spin_moments_μB": {"Np": 1.7}, "net_spin_moment_μB_per_formula_unit": 2.0}, "list_of_orders_from_another_structure_or_filling": [{"order": "parallel spins (2.0 μB on Np)", "energy_meV_per_magnetic_atom": 0}, {"order": "spins opposed in none of the Np–Np pairs at 3.53 Å, none at 6.12 Å and all at 6.97 Å (2.0 μB on Np)", "energy_meV_per_magnetic_atom": 0.3}, {"order": "spins opposed in 1/3 of the Np–Np pairs at 3.53 Å, 2/3 at 6.12 Å and 1/6 at 6.97 Å", "energy_meV_per_magnetic_atom": 71}, {"order": "spins opposed in 2/3 of the Np–Np pairs at 3.53 Å, 1/3 at 6.12 Å and 1/3 at 6.97 Å", "energy_meV_per_magnetic_atom": 92}]}, "ground_state": {"method": "r²SCAN", "program": "dft", "energy_above_hull_meV_per_atom": 0}, "notes_on_the_results": {"notes": ["By their coarse meshes of k-points, the list's energies can be several meV off.", "The runs in the list of orders had another structure, spin state or filling of the orbitals than the ground state, so their energies don't measure the coupling of its spins.", "The crystal's relaxation began in space group R-3m with 4 atoms in the primitive cell, and didn't keep that symmetry.", "The magnetic order is undecided, since the lowest states are too close to rank with confidence. One of them has opposed spins and no net moment, and the values are for another.", "This is the lowest state found from seven collinear starts. The list's distances and energies, per Np, are from rougher runs with fewer k-points, on the structure to which parallel spins first relaxed. With the two compared states relaxed and with the full k-points, the best other state (spins opposed in 2/3 of the pairs at 3.53 Å, 2/3 at 6.12 Å and 1/3 at 6.97 Å) lies 0.1 meV per Np higher. The gap depends on the order: in r²SCAN and on the same k-points, another state, with opposed spins and no net moment, has a gap that is 0.43 eV wider. The list leaves out further states, from +148 up. In the list, the states at 0, +0.3 and +71 are metals.", "Parallel spins gain 190 meV per Np by a distortion that changes the crystal's symmetry, to which an opposed order led, and the comparison allows for that. Much of that gain may come from another filling of the f orbitals, and not from the atoms' moves."]}}